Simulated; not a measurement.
{"formula": "Ti6MoBi2", "space_group": "P-62m", "property": "relaxed structure and formation energy", "method": {"name": "r²SCAN", "program": "dft", "known_error": "On compounds other than oxides and halides in our tests, it missed measured formation enthalpies by 0.06 eV per atom and volumes by 1.6% on average. Its competing phases and elements may have used any of our builds. Put on one zero, their energies agreed within 0.13 meV per atom in nine of ten, but about one magnetic run in fifty ended in another state."}, "notes": ["A learned potential took the relaxation's first steps, and DFT finished it. No distortion of lower symmetry was looked for, except any that an order of spins or orbitals brings, so the crystal may be unstable against one.", "The values with spin–orbit coupling rest on a further run, with no atom moved and the spins started along c. All the others leave it out. In our tests on four compounds of Pb, formation energies lay 0.12 eV per atom below measured enthalpies on average without the coupling, and 0.03 below with it.", "The hull is built from a list of measured and predicted phases of these elements, in the same method. Most of those were relaxed by a learned potential and then loosely by DFT, which in a few left the potential's cell as it was.", "In our tests the cohesive energies of 22 transition metals missed by 0.4 eV per atom on average, and a compound carries its elements' errors in proportion.", "Without spin–orbit coupling, which lowers free atoms of Tl, Pb, Bi and Po, the cohesive energy is too high.", "The states at the Fermi level are averaged over about 0.1 eV.", "A label such as Ti1 counts that element's sites, in the structure's order.", "The formation energy is relative to ω-Ti (lower in r²SCAN than its usual form), bcc Mo and rhombohedral Bi.", "Our list of phases has no other structure of this formula, so none was compared."], "caution": "Some of these results are doubtful; see the notes after them.", "structure": {"cell": {"a": 7.522, "c": 3.513}, "sites": [["Ti", "3f", 0.3805, 0, 0], ["Ti", "3g", 0.7552, 0, 0.5], ["Mo", "1a", 0, 0, 0], ["Bi", "2d", "1/3", "2/3", 0.5]], "relaxed_in": "r²SCAN", "before_relaxation": {"source": "a calculated one from the Alexandria database", "space_group": "P-62m", "cell": {"a": 7.595, "c": 3.486}, "sites": [["Ti", "3f", 0.3757, 0, 0], ["Ti", "3g", 0.7536, 0, 0.5], ["Mo", "1a", 0, 0, 0], ["Bi", "2d", "1/3", "2/3", 0.5]]}}, "values": {"formation_energy_eV_per_atom": -0.085, "energy_above_hull_meV_per_atom": 109, "cohesive_energy_eV_per_atom": 4.34, "band_gap_eV": 0.0, "states_at_fermi_level_per_eV_per_atom": 0.75, "unenhanced_sommerfeld_coefficient_mJ_per_K2_per_mol_of_atoms": 1.77, "density_g_per_cm3": 7.73, "volume_Å3_per_atom": 19.13, "magnetic_order": "antiferromagnetic", "kind_of_order_is_decided_in_this_method": true, "net_moment_μB_per_formula_unit": 0.0, "formation_energy_with_spin_orbit_eV_per_atom": -0.063, "band_gap_with_spin_orbit_eV": 0.0, "states_at_fermi_level_with_spin_orbit_per_eV_per_atom": 0.76, "dimensions_of_bonding": 3, "is_polar": false, "nearest_neighbours_Å": {"Ti–Mo": 2.54, "Ti–Bi": 2.9}, "neighbours": {"Ti1": "1 Mo at 2.86 Å, 4 Bi at 2.93 Å and 8 Ti (4 at 3.07, 2 at 3.32 and 2 at 3.51 Å)", "Ti2": "2 Mo at 2.54 Å (87° apart), 2 Bi at 2.90 Å and 8 Ti (4 at 3.07, 2 at 3.19 and 2 at 3.32 Å)", "Mo": "9 Ti (6 at 2.54 and 3 at 2.86 Å) [tricapped trigonal prism]", "Bi": "9 Ti (3 at 2.90 and 6 at 2.93 Å)"}, "shortest_distances_of_other_pairs_Å": {"Mo–Mo": 3.51, "Bi–Bi": 3.51}, "lowest_mixture_of_other_formulas": [{"formula": "Ti2Bi", "space_group": "I4/mmm", "share_of_atoms": 0.667, "formation_energy_eV_per_atom": -0.248, "structure_is_from": "the Materials Project"}, {"formula": "Ti2Mo", "space_group": "C2/m", "share_of_atoms": 0.333, "formation_energy_eV_per_atom": -0.087, "structure_is_by_analogy": true}], "energy_above_that_mixture_meV_per_atom": 109}, "notes_on_the_results": {"notes": ["Only some starts reach its moments, and DFT often gives such a metal moments that the real one lacks, so this one's may not be real."]}, "run_times": {"relaxation_and_ground_state": ["The learned potential PET-MAD, first guess at the structure, which DFT may not use (9 atoms): 14 s on 4 vCPUs (AMD EPYC).", "r²SCAN single point, 11 runs (9 atoms): from 10 s (297 k-points, light settings) to 44 s (297 k-points, spin-polarised, light settings) on 4 vCPUs (Intel Xeon), summing to 4.6 min.", "r²SCAN single point, 5 runs (18 atoms, spin-polarised): from 38 s (162 k-points, light settings) to 1.7 min (198 k-points, light settings) on 16 vCPUs (Intel Xeon), summing to 6.0 min.", "r²SCAN relaxation, 2 runs (9 atoms, 275 k-points): 20 s (6 steps) and 52 s (5 steps) on 4 vCPUs (Intel Xeon).", "r²SCAN relaxation (18 atoms, 150 k-points, spin-polarised, 5 steps): 1.8 min on 16 vCPUs (Intel Xeon).", "r²SCAN single point with band energies (18 atoms, 7×7×7 k-mesh, bands at 84 k-points, spin-polarised): 56 s on 16 vCPUs (AMD EPYC).", "r²SCAN single point with density of states (18 atoms, 4×4×4 k-mesh, 8×8×8 k-mesh for the density of states, spin-polarised): 18 s on 16 vCPUs (AMD EPYC).", "r²SCAN+SOC single point with density of states (18 atoms, 4×4×4 k-mesh, 8×8×8 k-mesh for the density of states): 3.0 min on 16 vCPUs (Intel Xeon).", "Together these used 3.6 vCPU-hours."]}}